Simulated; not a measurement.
{"molecule": "GaMe(PH3)", "what": "The cross section and rate for the ionisation of methyl(phosphine)gallium by electrons, with its polarisability, in the gas", "formula": "CH6GaP", "ligands": {"Me": "methyl", "PH3": "phosphine"}, "about": "Each species is calculated as one molecule in vacuum, in its lowest form found. Molecules are chosen to fill series, and some have never been made.", "series": ["The ions of MMe(PH3), in the gas", "The ions of Ga(PH3)X, in the gas", "The ions of GaMeL (L neutral), in the gas", "The ions of GaMeₙ(PH3), in the gas"], "method": {"structure": "The lowest form found of the neutral, a singlet, from starts that the learned potential OrbMol-v2 proposed. It was relaxed in ωB97X-D3(BJ), in PySCF.", "cross_section": "The binary-encounter-Bethe (BEB) model of Kim and Rudd (Phys. Rev. A 50, 3954), a formula with no fitted constant, on the binding and kinetic energies of Hartree–Fock orbitals from PySCF 2.15.1. Those are in def2-TZVP. The level with the largest share (98%) of the orbital that ωB97X-D3(BJ)'s ion lacks is moved to ωB97M-V's vertical ionisation energy, as is any that lies above that, and the others keep Hartree–Fock's energies, which are often too deep. The rates depend strongly on those levels, so they're rougher than the peak. It's the total over all the ions that a collision gives, but leaves out excitation followed by autoionisation. Orbitals of like energies are listed together. Atoms beyond Ne have that basis uncontracted, and SBKJC core potentials, after Huo and Kim (Chem. Phys. Lett. 319, 576). Ionisation from those cores is left out.", "on_G₀W₀'s_levels": "The same sum, on ωB97X-D3(BJ)'s orbitals in that basis, with their binding energies from PySCF's G₀W₀ (density-fitted, by analytic continuation), and with no level moved. Each estimates a band of the photoelectron spectrum, without spin–orbit coupling, though beyond about 20 eV a real band often breaks up into satellites. Levels that DFT puts deeper than 40 eV only keep DFT's energies, and are marked so. A level's make-up is Löwdin's, in the free atoms' orbitals.", "dipole_and_polarisability": "ωB97M-V without its VV10 term, in PySCF, with all electrons in x2c-TZVPPall and diffuse functions. The polarisability is the electronic part alone, from the dipole in small static fields."}, "checks_against_measurements": ["On 13 measured peak cross sections of main-group molecules (etchants, CO2 and halides of Si, Ga, Ge and Sn), BEB on Hartree–Fock's levels is off by a mean of 1.54 Å² (20.6%), and it misses the limits that were set beforehand (20% in values, 50% in their differences, and 85% of those with the right sign). Its mean signed error is -9.8%, and its largest is 3.71 Å². Its differences between related molecules are 38% off, and 10 of the 11 that are clearly not zero have the right sign. On those 13, BEB on G₀W₀'s levels is off by 22.7%, and misses the limits too. On 7 more (alcohols, oxides of nitrogen and C2H2), which are too few to judge, the two are off by 12.5% and 20.6%, or 16.1% and 19.5% with a rough value for SiMe4.", "The rates, and the cross sections away from the peak, aren't checked.", "On 240 measured photoelectron bands up to 20 eV, of 50 small closed-shell molecules with no metal (matched in order), G₀W₀ is off by a mean of 0.24 eV (1.6%) and at most 1.0 eV, which passes the limit of 3% that was set beforehand. On 58 measured first bands of closed shells, many with heavy atoms, G₀W₀ is off by a mean of 0.15 eV (1.3%) and at most 0.5 eV, which passes the limit of 3% that was set beforehand. Radicals' aren't checked.", "On 16 measured polarisabilities (of hydrides, halides, three metallocenes and OsO4), ωB97M-V is off by a mean of 0.31 Å³ (3.6%), which passes the limit of 6% that was set beforehand, as do its trends. It had no case like this one, so this counts as unchecked."], "vertical_ionisation_energy_eV": {"ωB97M-V": 7.4, "PBE0-D3(BJ)": 7.25, "r²SCAN-D4": 7.24, "B2GP-PLYP-D3(BJ)": 7.32, "CCSD(T)": 7.46}, "Hartree–Fock_orbitals_[binding_eV,kinetic_eV,electrons]": [[7.3, 22.6, 2, "moved to the ionisation energy"], [10.7, 19.8, 2], [13.4, 19.8, 2], [14.2, 24.7, 4], [15.0, 17.1, 4], [23.8, 13.0, 2], [24.5, 32.9, 2], [30.8, 351.8, 10], [122.0, 166.7, 6], [178.0, 88.7, 2], [304.2, 435.9, 2]], "BEB_cross_section_Å²": {"8 eV": 0.199, "10 eV": 0.879, "12 eV": 1.65, "15 eV": 2.97, "20 eV": 5.8, "30 eV": 9.17, "50 eV": 11.5, "70 eV": 11.7, "100 eV": 11.0, "200 eV": 8.41, "500 eV": 4.94, "1000 eV": 3.04}, "its_peak": {"eV": 62, "Å²": 11.7}, "BEB_rate_coefficient_for_Maxwellian_electrons_m³_per_s": {"kT = 2 eV": {"value": 9.7e-16, "with_the_methods'_highest_and_lowest_ionisation_energies": [9.3e-16, 1.1e-15]}, "kT = 3 eV": {"value": 5.1e-15, "with_the_methods'_highest_and_lowest_ionisation_energies": [5e-15, 5.4e-15]}, "kT = 5 eV": {"value": 2.4e-14, "with_the_methods'_highest_and_lowest_ionisation_energies": [2.4e-14, 2.5e-14]}, "kT = 10 eV": {"value": 1e-13, "with_the_methods'_highest_and_lowest_ionisation_energies": [9.9e-14, 1e-13]}}, "on_G₀W₀'s_levels": {"G₀W₀_levels_[binding_eV,kinetic_eV,electrons,make-up]": [[7.4, 26.4, 2, "33% Ga 4s, 31% Ga 4p"], [10.4, 20.1, 2, "53% P 3p"], [12.9, 23.0, 2, "42% C 2p, 32% Ga 4s"], [13.2, 24.3, 4, "48% C 2p, 34% H 1s"], [14.3, 17.0, 4, "49% H 1s, 43% P 3p"], [21.2, 40.6, 2, "41% C 2s, 39% H 1s"], [21.5, 15.2, 2, "48% P 3s, 38% H 1s"], [25.2, 351.8, 10, "99% Ga 3d"], [104.1, 165.7, 6, "100% Ga 3p", "DFT's"], [155.0, 87.9, 2, "100% Ga 3s", "DFT's"], [278.2, 435.5, 2, "99% C 1s", "DFT's"]], "BEB_cross_section_Å²": {"8 eV": 0.185, "10 eV": 0.809, "12 eV": 1.6, "15 eV": 3.2, "20 eV": 6.18, "30 eV": 9.88, "50 eV": 12.3, "70 eV": 12.5, "100 eV": 11.8, "200 eV": 9.07, "500 eV": 5.36, "1000 eV": 3.31}, "its_peak": {"eV": 62, "Å²": 12.6}, "BEB_rate_coefficient_for_Maxwellian_electrons_m³_per_s": {"kT = 2 eV": 9.5e-16, "kT = 3 eV": 5.2e-15, "kT = 5 eV": 2.5e-14, "kT = 10 eV": 1.1e-13}, "agreement": "Its first level, at 7.39 eV, is within 1% of ωB97M-V's vertical ionisation energy. Its peak is 7% above that on Hartree–Fock's levels, and its rate at kT = 3 eV is 2% above theirs."}, "in_ωB97M-V": {"dipole_moment_D": 1.85, "mean_polarisability_Å³": 13.1}, "atoms_in_ωB97X-D3(BJ)_Å": "Ga 0.000 0.000 0.000; C 1.495 0.064 1.412; H 1.362 -0.674 2.213; H 2.454 -0.152 0.928; H 1.581 1.051 1.883; P -1.549 0.499 2.586; H -0.951 1.429 3.465; H -1.375 -0.617 3.433; H -2.881 0.765 2.975", "run_times": ["ωB97X-D3(BJ) relaxations of a neutral species, with its vibrations, and its single points in four functionals and with spin–orbit coupling, and its ions at that structure, its Hartree–Fock orbitals and its dipole in small fields, in PySCF (9 atoms): 352 s on 4 vCPUs (AMD EPYC).", "ωB97X-D3(BJ) single points of a neutral and its cation, with the neutral's Hartree–Fock orbitals and G0W0 levels, in PySCF (9 atoms): 43 s on 4 vCPUs (AMD EPYC)."]}